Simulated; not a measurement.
{"property": "formation energy and charge levels of a defect in a 2D semiconductor or insulator", "host": "monolayer h-BN (honeycomb)", "formula": "BN", "defect": "Pb on a site of N", "symbol": "Pb_N", "series": ["Atoms on a site of N, in monolayer h-BN, with what is put in changing", "Monolayers with Pb on the site of an anion, with the host changing"], "method": "Plane-wave PAW DFT in our DFT code, on a free-standing monolayer that repeats only in its plane, with no symmetry and no vibrations. r²SCAN+rVV10 made 64 rough relaxations in a cell of 50 sites at one k-point, from different sites, remade bonds, random moves and net spins, and from the lowest neutral shapes among 120 relaxations in the learned potential PET-MAD and in another. r²SCAN+rVV10 relaxed the lowest few at each charge in the main cell of 162 sites at Γ, and HSE06, which has no dispersion here, relaxed the lowest few of those, and each charge's shape at the next. r²SCAN+rVV10 also tried HSE06's lowest. rev-vdW-DF2 relaxed only r²SCAN+rVV10's lowest, or failing that HSE06's. Each of these three functionals has its own lattice, which is held. Forces were brought under 0.025 eV/Å. The charges from −2 to +2 were tried. The screened hybrid is a single point on HSE06's structure. It is r²SCAN with a share of exact exchange that follows the sheet's calculated screening, from 18% at short range to 100% at long range. Spin–orbit coupling is only in the values that name it, which are single points with any moment along the normal. Each listed charge's lowest state in the main cell was tested by our DFT code's search for lower electronic states. A charged cell is corrected to a lone defect by our own form of the dielectric-slab correction (after Komsa and others, Phys. Rev. X 4, 031044), with r²SCAN+rVV10's static polarisabilities and the far atoms' potentials.", "lab_check_and_known_error": "This kind missed its lab check for levels, sites and ionisation energies, and passed it for the type of doping. The levels were measured by tunnelling in Mo and W dichalcogenides on substrates, while these sheets are free, and are themselves uncertain by 0.1 to 0.35 eV. With spin–orbit shifts added, HSE06's one-electron levels missed 21 measured depths by 0.30 eV on average (14% of the gap, against a mark of 10%), mostly by being shallower, and ordered 87% of clearly different pairs rightly. Its charge transition levels missed 12 by 0.29 eV (15%), the screened hybrid's by 0.27 (14%), and both ordered only 55% rightly. HSE06 had the measured type of doping in 24 of 26 cases, and the site, shape or spin in 10 of 14, some of them measured on thicker crystals, and two hosts' ionisation energies missed by 3% on average. Before doubtful measurements were set aside those were 25 of 29, 10 of 15 and, for three hosts, 6%. No formation energy was checked against a measurement. In r²SCAN+rVV10, and mostly in Mo and W dichalcogenides, a cell about twice as large moved formation energies and levels by 0.02 eV on average (under 1% of the mean energy or gap), though a shallow carrier's can move by 0.2. In that functional VASP repeated 49 formation energies to 0.02 eV on average (0.7% of their mean size), and 99 levels to under 0.01 eV (0.3% of the gap). In 59 cases from across this kind, a search with three times the starts found an HSE06 state that was over 0.1 eV lower (4% of a typical gap) at 10 of 195 charges, by up to 0.85 eV, though at none in a Mo or W dichalcogenide.", "definitions": "A defect counts as named while its guests stay near their sites and no other atom leaves its own by most of a bond. Other defects of the same atoms, such as swaps, weren't searched in full. Charge transition levels are thermodynamic, between the lowest shapes and spins found at each charge, and include the weakly screened energy of charging a sheet in vacuum. Of the band gaps, only the screened hybrid's and G₀W₀'s have that energy too, so a level just beyond another method's edge (a negative depth) can be inside a free sheet's gap. The screened hybrid's depths can be a few tenths of an eV too large, as its gap is mostly wider than G₀W₀'s and lacks spin–orbit coupling. A substrate or a dielectric would narrow the gap, and make donors and acceptors shallower. A carrier spreads over the cell if its mean weight on the outer half of the atoms is over 60% of that on all. A charge that is only such a carrier isn't counted, and a method that doesn't hold a charge has no value for its levels. A defect that is positive at mid-gap acts as a donor, and one that is negative as an acceptor, while a neutral one may still be a deep trap. There two charges are given where a level lies within 0.1 eV, and a neutral defect's spread carrier counts as given up. The screening length is 2π times the in-plane polarisability. One-electron levels are Kohn–Sham eigenvalues above that method's valence band, aligned by the far atoms with no charge correction. They're among the ten bands on either side of the last filled one, less those that spread over the cell. Without spin or spin–orbit coupling each holds two electrons. HSE06's solid reservoirs have r²SCAN+rVV10's cells, which are scaled to its own minimum unless they hold layers, chains or molecules. In a limit that is rich in one of the host's elements, the monolayer sets the other's, and no further compound is considered. A method in which the monolayer is unstable against its elements has no such limits. Heights count from the bent sheet, and nearest atoms are in Å from the defect's middle, with z along the normal. Moments are Hirshfeld's. A small v is a vacancy.", "notes": ["The bottom of this sheet's conduction band is a weakly bound state near the vacuum level, so depths from it are less sure.", "Pb_N(+1) bends or strains the whole cell, so its energy depends on the cell's size.", "Pb_N(-1) bends or strains the whole cell, so its energy depends on the cell's size.", "In r²SCAN+rVV10 the level to the charge -2 lies well inside the conduction band, and isn't listed."], "host_values": {"lattice_constants_Å": {"HSE06": [2.495], "r²SCAN+rVV10": [2.499], "rev-vdW-DF2": [2.509]}, "bonds_in_HSE06_Å": {"B–N": [1.44]}, "band_gap_eV": {"HSE06": 5.67, "screened hybrid": 7.72, "r²SCAN+rVV10": 5.21, "rev-vdW-DF2": 4.36, "r²SCAN+rVV10 with spin–orbit coupling": 5.21, "G₀W₀ from r²SCAN, on HSE06's structure": 7.34}, "valence_band_from_the_vacuum_eV": {"HSE06": -6.57, "screened hybrid": -7.85, "r²SCAN+rVV10": -6.04, "rev-vdW-DF2": -5.97, "r²SCAN+rVV10 with spin–orbit coupling": -6.04}, "static_screening_length_in_r²SCAN+rVV10_Å": 8.6, "formation_energy_eV_per_formula_unit": {"HSE06": -2.67, "r²SCAN+rVV10": -2.69, "rev-vdW-DF2": -2.55}}, "formation_energy_when_neutral_eV": {"caution": "Some of these results are doubtful; see the notes after them.", "from fcc Pb and N₂ gas": {"HSE06": 8.85, "r²SCAN+rVV10": 8.87, "rev-vdW-DF2": 8.6}, "on the two limits": "They are lower bounds, since a guest's own compounds with the host's elements may form first, which can raise them by several eV.", "B-rich, with Pb from fcc Pb": {"HSE06": 6.18, "r²SCAN+rVV10": 6.19, "rev-vdW-DF2": 6.05}, "N-rich, with Pb from fcc Pb": {"HSE06": 8.85, "r²SCAN+rVV10": 8.87, "rev-vdW-DF2": 8.6}, "notes_on_the_results": {"caution": ["The defect bends or strains the whole cell, so its energies depend on the cell's size, and a substrate would change them."]}}, "charge_with_the_Fermi_level_at_mid_gap": {"HSE06": "0", "screened hybrid": "0", "r²SCAN+rVV10": "0", "rev-vdW-DF2": "0"}, "charges_stable_within_the_gap": {"HSE06": [1, 0, -1], "screened hybrid": [1, 0, -1]}, "charge_transition_levels": [{"transition": "(+2/+1)", "from_the_vacuum_eV": {"HSE06": -7.93, "screened hybrid": -7.96, "r²SCAN+rVV10": -7.74, "rev-vdW-DF2": -7.87, "r²SCAN+rVV10 with spin–orbit coupling": -7.77}, "above_the_valence_band_eV": {"HSE06": -1.36, "screened hybrid": -0.12, "r²SCAN+rVV10": -1.7, "rev-vdW-DF2": -1.9, "r²SCAN+rVV10 with spin–orbit coupling": -1.73}, "below_the_conduction_band_eV": {"HSE06": 7.03, "screened hybrid": 7.84, "r²SCAN+rVV10": 6.9, "rev-vdW-DF2": 6.26, "r²SCAN+rVV10 with spin–orbit coupling": 6.94}}, {"transition": "(+1/0)", "from_the_vacuum_eV": {"HSE06": -4.93, "screened hybrid": -5.13, "r²SCAN+rVV10": -4.98, "rev-vdW-DF2": -5.03, "r²SCAN+rVV10 with spin–orbit coupling": -4.89}, "above_the_valence_band_eV": {"HSE06": 1.64, "screened hybrid": 2.72, "r²SCAN+rVV10": 1.06, "rev-vdW-DF2": 0.95, "r²SCAN+rVV10 with spin–orbit coupling": 1.16}, "below_the_conduction_band_eV": {"HSE06": 4.03, "screened hybrid": 5.0, "r²SCAN+rVV10": 4.15, "rev-vdW-DF2": 3.42, "r²SCAN+rVV10 with spin–orbit coupling": 4.05}}, {"transition": "(0/-1)", "from_the_vacuum_eV": {"HSE06": -2.6, "screened hybrid": -2.61, "r²SCAN+rVV10": -2.56, "rev-vdW-DF2": -2.8, "r²SCAN+rVV10 with spin–orbit coupling": -2.5}, "above_the_valence_band_eV": {"HSE06": 3.97, "screened hybrid": 5.23, "r²SCAN+rVV10": 3.48, "rev-vdW-DF2": 3.17, "r²SCAN+rVV10 with spin–orbit coupling": 3.54}, "below_the_conduction_band_eV": {"HSE06": 1.7, "screened hybrid": 2.49, "r²SCAN+rVV10": 1.73, "rev-vdW-DF2": 1.19, "r²SCAN+rVV10 with spin–orbit coupling": 1.67}}], "agreement_of_the_methods": "HSE06, r²SCAN+rVV10 and rev-vdW-DF2 agree on the sign of the formation energy from the elements, and span 0.27 eV, or 3% of the largest. HSE06, screened hybrid, r²SCAN+rVV10 and rev-vdW-DF2 agree on its charge at mid-gap. From the vacuum, the 4 functionals' (+2/+1) levels span 0.22 eV, or 4% of HSE06's gap. From the vacuum, the 4 functionals' (+1/0) levels span 0.20 eV, or 4% of HSE06's gap. From the vacuum, the 4 functionals' (0/-1) levels span 0.24 eV, or 4% of HSE06's gap.", "states": [{"charge": 2, "method": "HSE06", "net_spin_μB": 1, "structure": "One Pb lies 2.28 Å along the normal and 0.07 Å sideways from a site of N, with 3 B at 2.61, 2.75 and 2.77 Å. The sheet bends by 0.3 Å across the cell.", "largest_moments_μB": ["Pb 0.60", "B 0.13", "N 0.06", "N 0.06"], "Bader_charges_e": ["Pb +0.76"], "one_electron_levels_in_the_gap_eV": {"HSE06": ["0.95: up, empty, 63% on Pb, 20% on B, 17% on N", "1.81: up, empty, 49% on B, 34% on Pb, 17% on N", "3.56: up, empty, 62% on B, 25% on Pb, 13% on N", "4.00: up, empty, 68% on B, 17% on Pb, 14% on N", "4.81 (×2): up, empty, 63% on B, 22% on N, 16% on Pb", "4.89: up, empty, 67% on B, 25% on N, 7% on Pb", "5.32: up, empty, 55% on B, 37% on N, 8% on Pb", "5.41 (×2): up, empty, 68% on B, 30% on N", "1.14: down, empty, 49% on Pb, 32% on B, 18% on N", "1.18: down, empty, 62% on Pb, 21% on B, 17% on N", "1.98: down, empty, 49% on B, 34% on Pb, 17% on N", "4.06: down, empty, 69% on B, 17% on Pb, 14% on N", "4.10: down, empty, 63% on B, 23% on Pb, 14% on N", "4.86: down, empty, 71% on B, 25% on N", "4.92: down, empty, 55% on B, 26% on Pb, 18% on N", "5.01: down, empty, 67% on B, 25% on N, 8% on Pb", "5.35: down, empty, 58% on B, 36% on N, 5% on Pb", "5.41: down, empty, 70% on B, 28% on N"], "r²SCAN+rVV10 with spin–orbit coupling": ["0.05: empty", "0.43: empty", "0.97: empty", "1.45: empty", "1.53: empty", "2.96: empty", "3.31: empty", "3.37: empty", "3.52: empty", "4.13: empty", "4.16: empty", "4.21: empty", "4.29: empty", "4.38: empty", "4.42: empty", "4.70 (×3): empty", "4.72: empty", "4.77: empty"]}, "charge_correction_eV": 3.74, "nearest_atoms": ["Pb -0.03 0.01 2.57", "B 0.08 -1.53 0.29", "B 1.38 0.72 0.29", "B -1.36 0.80 0.46", "N 1.26 2.12 0.35", "N -1.19 -2.12 0.35", "N 2.53 -0.02 0.15", "N 1.30 -2.16 0.15", "N -2.48 0.00 0.28", "N -1.23 2.17 0.28", "B 0.02 2.90 0.28", "B -2.49 -1.44 0.28", "B 2.57 -1.47 0.09"]}, {"charge": 1, "method": "HSE06", "net_spin_μB": 0, "structure": "One Pb lies 2.19 Å along the normal and 0.10 Å sideways from a site of N, with 3 B at 2.36 and 2.66 (×2) Å. The sheet bends by 0.7 Å across the cell.", "Bader_charges_e": ["Pb +0.60"], "one_electron_levels_in_the_gap_eV": {"HSE06": ["0.40: filled, 40% on B, 37% on Pb, 22% on N", "2.47: empty, 62% on Pb, 21% on B, 17% on N", "2.86: empty, 50% on B, 34% on Pb, 16% on N", "4.93: empty, 70% on B, 17% on N, 13% on Pb", "5.52 (×2): empty, 60% on B, 28% on N, 13% on Pb"], "r²SCAN+rVV10 with spin–orbit coupling": ["0.16 (×2): filled", "1.74 (×2): empty", "2.41 (×2): empty", "4.19 (×2): empty", "4.80 (×2): empty", "4.93 (×2): empty", "5.03 (×2): empty", "5.10 (×2): empty", "5.17 (×2): empty"]}, "charge_correction_eV": 0.93, "nearest_atoms": ["Pb -0.04 -0.03 -2.57", "B -0.08 -1.40 -0.30", "B -1.25 0.63 -0.30", "B 1.51 0.87 -1.05", "N -1.15 2.07 -0.42", "N 1.22 -2.03 -0.42", "N -2.47 -0.01 -0.04", "N -1.24 -2.14 -0.03", "N 2.61 0.07 -0.61", "N 1.37 2.22 -0.61", "B 2.54 -1.35 -0.47", "B 0.10 2.88 -0.47", "B -2.50 -1.45 0.04"], "next_states_found": [{"higher_by_eV": {"HSE06": 0.19}, "net_spin_μB": 2, "structure": "One Pb lies 2.19 Å along the normal from a site of N, with 3 B at 2.56 Å. The sheet bends by 0.6 Å across the cell."}]}, {"charge": 0, "method": "HSE06", "net_spin_μB": 1, "structure": "One Pb lies 2.10 Å along the normal from a site of N, with 3 B at 2.35 and 2.48 (×2) Å. The sheet bends by 0.7 Å across the cell.", "largest_moments_μB": ["Pb 0.47", "B 0.15", "B 0.14", "N 0.05", "N 0.05"], "Bader_charges_e": ["Pb +0.16"], "one_electron_levels_in_the_gap_eV": {"HSE06": ["0.09: up, filled, 46% on B, 40% on Pb, 14% on N", "1.74: up, filled, 46% on B, 35% on Pb, 19% on N", "1.94: up, filled, 41% on B, 37% on Pb, 21% on N", "4.61: up, empty, 67% on B, 18% on Pb, 15% on N", "0.39: down, filled, 48% on B, 39% on Pb, 12% on N", "1.91: down, filled, 47% on B, 34% on Pb, 19% on N", "3.59: down, empty, 42% on B, 41% on Pb, 17% on N", "4.76: down, empty, 64% on B, 21% on Pb, 15% on N"], "r²SCAN+rVV10 with spin–orbit coupling": ["0.08: filled", "1.37: filled", "1.67: filled", "1.91: filled", "2.91: empty", "3.87: empty", "4.03: empty"]}, "nearest_atoms": ["Pb 0.00 0.00 -2.76", "B -0.06 -1.53 -0.82", "B -1.36 0.71 -0.83", "B 1.44 0.83 -1.11", "N 1.23 -2.14 -0.57", "N -1.24 2.13 -0.57", "N -1.27 -2.18 -0.45", "N -2.52 -0.01 -0.45", "N 1.30 2.19 -0.63", "N 2.55 0.03 -0.63", "B 0.03 2.87 -0.54", "B 2.50 -1.41 -0.54", "B -2.52 -1.46 -0.38"]}, {"charge": -1, "method": "HSE06", "net_spin_μB": 0, "structure": "One Pb lies 2.02 Å along the normal from a site of N, with 3 B at 2.33 Å. The sheet bends by 0.9 Å across the cell.", "Bader_charges_e": ["Pb -0.07"], "one_electron_levels_in_the_gap_eV": {"HSE06": ["0.43: filled, 86% on N, 14% on B", "2.10: filled, 50% on Pb, 42% on B, 8% on N", "3.07 (×2): filled, 51% on B, 31% on Pb, 17% on N"], "r²SCAN+rVV10 with spin–orbit coupling": ["0.43 (×2): filled", "1.64 (×2): filled", "2.70 (×2): filled", "3.10 (×2): filled", "5.16 (×2): empty"]}, "charge_correction_eV": 1.0, "nearest_atoms": ["Pb 0.00 0.00 -2.88", "B 1.39 0.80 -1.19", "B 0.00 -1.61 -1.19", "B -1.39 0.81 -1.19", "N 2.52 0.01 -0.68", "N 1.27 2.18 -0.69", "N 1.25 -2.20 -0.69", "N -1.28 2.18 -0.69", "N -2.53 0.01 -0.70", "N -1.26 -2.19 -0.70", "B 2.48 -1.44 -0.61", "B 0.00 2.87 -0.61", "B -2.49 -1.44 -0.62"]}], "lowest_neutral_shapes_of_the_search": [{"method": "r²SCAN+rVV10, roughly, in the small cell", "above_the_lowest_eV": 0.0, "net_spin_μB": 1, "structure": "One Pb lies 2.10 Å along the normal from a site of N, with 3 B at 2.36 and 2.47 (×2) Å. The sheet bends by 0.4 Å across the cell."}, {"method": "r²SCAN+rVV10, roughly, in the small cell", "above_the_lowest_eV": 1.41, "net_spin_μB": 1, "structure": "One B lies 0.18 Å along the normal and 0.49 Å sideways from a site of N, with 2 B at 1.64 and 1.81 Å, 1 N at 1.76 Å and 1 Pb at 2.43 Å. One Pb lies 1.96 Å along the normal and 0.22 Å sideways from a site of B, with 2 N at 2.19 and 2.47 Å and 1 B at 2.43 Å. Those two sites are 1.44 Å apart. The sheet bends by 0.8 Å across the cell."}], "run_times": ["r²SCAN+rVV10 single point in our DFT code (50 atoms): 9 s on 4 vCPUs (AMD EPYC).", "r²SCAN+rVV10 rough relaxations of the search, up to eight in turn, in our DFT code, 16 runs (50 atoms): 31 to 3,638 s each on 4 vCPUs (AMD EPYC 9755).", "relaxations with a learned potential, and not DFT (50 atoms): 3 s on one shared H100.", "relaxations with the learned potential PET-MAD, and not DFT (50 atoms): 89 s on 16 vCPUs (Intel Xeon).", "r²SCAN+rVV10 single point in our DFT code, 6 runs (162 atoms): 28 to 159 s each on 16 vCPUs (AMD EPYC, Intel Xeon 6975P-C, Intel Xeon Platinum 8488C).", "r²SCAN+rVV10 relaxation in our DFT code, 6 runs (162 atoms): 221 to 2,861 s each on 16 vCPUs (AMD EPYC 9755, Intel Xeon 6975P-C).", "HSE06 single point in our DFT code (162 atoms): 16 s on one H200.", "HSE06 relaxation in our DFT code, 13 runs (162 atoms): 14 to 56 s each on one H100.", "HSE06 search for a lower electronic state in our DFT code, 4 runs (162 atoms): 33 to 39 s each on one H100.", "r²SCAN+rVV10 search for a lower electronic state in our DFT code, 4 runs (162 atoms): 260 to 329 s each on 16 vCPUs (AMD EPYC 9755, Intel Xeon 6975P-C).", "screened hybrid single point in our DFT code (162 atoms): 33 s on one H200.", "screened hybrid single point with a search for a lower electronic state in our DFT code, 4 runs (162 atoms): 42 to 98 s each on one H100.", "rev-vdW-DF2 single point in our DFT code (162 atoms): 27 s on 16 vCPUs (AMD EPYC).", "rev-vdW-DF2 relaxation with a search for a lower electronic state in our DFT code, 4 runs (162 atoms): 153 to 438 s each on 16 vCPUs (AMD EPYC 9755, Intel Xeon 6975P-C).", "r²SCAN+rVV10 spin–orbit single point in our DFT code (162 atoms): 14 s on one H200.", "r²SCAN+rVV10 spin–orbit single point with a search for a lower electronic state in our DFT code, 4 runs (162 atoms): 13 to 25 s each on one H100."]}